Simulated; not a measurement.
{"formula": "HgCdTe2", "space_group": "P-4m2", "property": "dielectric response", "method": {"name": "r²SCAN perturbation theory for the field, and r²SCAN+rVV10 finite displacements for the vibrations, at 0 K", "program": "dft", "known_error": "In our tests against measurements, in r²SCAN, electronic permittivities of main-group and closed-shell compounds were typically 4% too high (65 crystals), and static ones under 20 were 4% off (85, mostly measured at room temperature)."}, "notes": ["In our tests on crystals that have gaps under 1.5 eV and no Pb or Bi, the electronic permittivity was up to 40% off.", "The indices and the reflectance, at normal incidence, hold well below the gap and above the vibrations, and the polarisability is by Clausius and Mossotti's relation. A single permittivity is a mean over directions, and the single index and the reflectance follow from the mean electronic permittivity. The principal indices are listed lowest first, and the birefringence is their spread.", "Tensors have x along a and y in the plane of a and b, and a Born tensor is that of the atom at its site's listed position, with a row for each direction of the field.", "The listed frequencies are harmonic, at Γ and transverse, with each degenerate set given once. Stability away from Γ wasn't calculated.", "The static permittivity is for a cell that keeps its shape, so it leaves out any part from a piezoelectric strain.", "The remaining notes are on the crystal's structure and ground state.", "The ground state's two gaps alone don't show whether spin–orbit coupling has inverted the bands.", "With spin–orbit coupling a gap in r²SCAN+rVV10 is usually too narrow, unless the bands are inverted, so it needn't be nearer the real one than the gap without."], "caution": "Some of these results are doubtful; see the notes after them.", "structure": {"cell": {"a": 4.615, "c": 6.511}, "sites": [["Hg", "1a", 0, 0, 0], ["Cd", "1c", 0.5, 0.5, 0.5], ["Te", "2g", 0, 0.5, 0.2511]], "relaxed_in": "r²SCAN+rVV10", "starting_structure": "an ordered model of a disordered alloy, made by putting other elements into a structure from the Materials Project or the Crystallography Open Database and relaxing it with the learned potential PET-OMat"}, "values": {"static_permittivity": 16.9, "electronic_permittivity": 10.7, "ionic_permittivity": 6.13, "refractive_index": 3.28, "principal_refractive_indices": [3.253, 3.29, 3.29], "birefringence": 0.037, "reflectance_below_the_gap": 0.283, "electronic_polarisability_Å3_per_formula_unit": 25.3, "static_permittivity_tensor": [[17.7, 0, 0], [0, 17.7, 0], [0, 0, 15.3]], "electronic_permittivity_tensor": [[10.8, 0, 0], [0, 10.8, 0], [0, 0, 10.6]], "born_charges_e": [{"site": "Hg", "mean": 2.89, "tensor": [[2.96, 0, 0], [0, 2.96, 0], [0, 0, 2.75]]}, {"site": "Cd", "mean": 2.28, "tensor": [[2.22, 0, 0], [0, 2.22, 0], [0, 0, 2.42]]}, {"site": "Te", "mean": -2.59, "tensor": [[-2.4, 0, 0], [0, -2.77, 0], [0, 0, -2.58]]}], "infrared_active_frequencies_cm-1": [20, 99, 118, 134, 148], "permittivity_that_each_adds": [1.59, 0.63, 2.52, 0.94, 0.44], "other_optical_frequencies_cm-1": [130], "highest_polar_longitudinal_frequency_cm-1": 156}, "ground_state": {"method": "r²SCAN+rVV10", "program": "dft", "energy_above_hull_meV_per_atom": 5, "magnetic_order": "none"}, "notes_on_the_results": {"notes": ["The least direct gap is only 0.30 eV in r²SCAN, whose gaps are usually too narrow, so the electronic permittivity and the figures that follow from it may be too large. In our tests r²SCAN's ε∞ was 7% above measurement in GaAs, but 29% in Cu₂O, whose band edge has d states.", "Of the 6.13 that the ions add to the mean permittivity, 2.52 comes from the vibration at 118 cm⁻¹ (kinetic energy 66% Te and 26% Hg), 1.59 from that at 20 cm⁻¹ (37% Hg, 32% Cd and 31% Te) and 0.94 from that at 134 cm⁻¹ (67% Cd and 33% Te). The polar vibrations' mean frequency, weighted by what each adds and taken over inverse squares, is 37 cm⁻¹.", "The lowest optical vibration's kinetic energy is 37% Hg, 32% Cd and 31% Te, and the highest one's 59% Te and 40% Cd.", "The lowest vibration at Γ, at 20 cm⁻¹, is too near zero to tell whether the crystal would distort.", "Spin–orbit coupling more than halves the gap in r²SCAN+rVV10, so these values, which leave it out, may be far off.", "The remaining notes are on the crystal's structure and ground state.", "In r²SCAN+rVV10, a gap as narrow as this crystal's is often half the real one, or less."]}, "run_times": {"this_property": ["r²SCAN+rVV10 finite-difference Γ-point phonons with their ground state (4 atoms, 256 k-points): 20 s on 16 vCPUs (AMD EPYC).", "r²SCAN DFPT permittivity and Born charges with their ground state (4 atoms, 256 k-points, 1,372-point k-mesh for the density and further k-points of its own for the field's response): 79 s on 4 vCPUs (AMD EPYC).", "Together these used 11 vCPU-minutes."]}}